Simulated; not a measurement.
{"formula": "AcMg2Au", "space_group": "Cmcm", "property": "plasma frequency and Fermi velocity", "method": {"name": "r²SCAN", "program": "The DFT code and BoltzTraP2 26.3.1", "known_error": "In our tests on 28 metals, its plasma frequencies missed the measured ones by 13% in the median and were mostly too high, most of all in the magnets Fe and FeSn, at 1.7 and 2.6 times the measured."}, "notes": ["BoltzTraP2 interpolated the bands from 460 irreducible k-points. The sums over the Fermi surface are at 300 K, without spin–orbit coupling. The plasma frequency is Drude's, unscreened. All electrons are taken to have one mean free path λ, which isn't calculated. Correlations that make electrons heavier are left out."], "values": {"plasma_frequency_eV": 3.77, "rms_fermi_velocity_1e5_m_per_s": 4.91, "resistivity_times_mean_free_path_1e-16_ohm_m2": 18.5, "lowest_plasma_frequency_eV": 3.29, "highest_plasma_frequency_eV": 4.45, "resistivity_times_mean_free_path_along_best_axis_1e-16_ohm_m2": 14.1, "resistivity_times_mean_free_path_along_worst_axis_1e-16_ohm_m2": 24.8}, "structure": {"cell": {"a": 4.6, "b": 11.074, "c": 8.258}, "sites": [["Ac", "4c", 0, 0.0557, 0.25], ["Mg", "8f", 0, 0.342, 0.0569], ["Au", "4c", 0, 0.7699, 0.25]], "relaxed_in": "r²SCAN", "starting_structure": "a calculated one from the Open Quantum Materials Database"}, "ground_state": {"method": "r²SCAN", "program": "dft", "energy_above_hull_meV_per_atom": 0, "magnetic_order": "none"}, "notes_on_the_results": {"notes": ["The plasma frequency is 4.45 eV along a, 3.48 along b and 3.29 along c, with a root mean square of 3.77. On their own k-mesh, these sums have 0.59 states per eV and atom at the Fermi level.", "The resistivity times λ is 14.1 × 10⁻¹⁶ Ω m² along a, 19.8 along b and 24.8 along c, with a harmonic mean of 18.5."]}, "run_times": {"this_property": ["r²SCAN single point with band energies (8 atoms, 240 k-points, bands at 75 k-points): 18 s on 4 vCPUs (AMD EPYC).", "r²SCAN single point with band energies, 4 runs (8 atoms, 240 k-points): from 8 s (bands at 193 k-points) to 28 s (bands at 460 k-points) on 16 vCPUs (AMD EPYC), summing to 60 s.", "BoltzTraP2, band interpolation and Boltzmann transport, 3 runs (8 atoms, 5 bands): from 4 s (75 irreducible k-points) to 6 s (193 irreducible k-points) on 4 vCPUs, summing to 15 s.", "Together these used 18 vCPU-minutes."]}}